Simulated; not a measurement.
{"formula": "MgPt4In3", "space_group": "I4/mmm", "property": "orbital make-up of the electronic states", "method": {"name": "r²SCAN, with Löwdin's projections of the states", "program": "our DFT code", "known_error": "In our tests on 61 crystals, our DFT code and VASP agreed within 0.05 eV on a centre and 1 point on a share nine times in ten, but another choice of orbitals often changes a share by 10 to 60% of itself, and typically moves a centre by 0.1 eV, or by 0.3 for an early metal's d and 0.7 for a metal's p."}, "notes": ["Our DFT code projects the states on free atoms' orbitals, made orthogonal by Löwdin's method, and our own script averages over energy, so counts and shares are approximate.", "A shell's centre is the mean energy of the middle 80% of its filled states, over all its element's atoms, and its marks are the means around their 10% and 90% points. Its count includes its share of the bonds, so a formally empty shell has one too.", "Energies are from the Fermi level, and states are counted down to −12 eV, or −17 for In 5s and In 5p. A shell may have gaps between its marks, so its centre is a mean and needn't be a level. Weight in a distant band can pull a mark far out, and the centre too.", "Densities of states are of both spins, and are converged to about 5%, except beside narrow peaks and in dips. Those at the Fermi level are averaged over about 0.1 eV, so beside a steep edge they take in its tail.", "The rest of the states lies in shells that aren't named, such as most elements' outer s, or in no orbital, as between the atoms. Most metals' empty p shells aren't projected on, so their neighbours' counts and shares take in part of that weight.", "These states are calculated without spin–orbit coupling, which would split In 5p and Pt 5d."], "values": {"filled_shells": {"Pt 5d": {"electrons_per_atom": 9.2, "centre_eV": -3.52, "lower_mark_eV": -5.3, "upper_mark_eV": -1.9}, "In 5s": {"electrons_per_atom": 1.1, "centre_eV": -7.11, "lower_mark_eV": -9.7, "upper_mark_eV": -2.4}, "In 5p": {"electrons_per_atom": 2.3, "centre_eV": -4.54, "lower_mark_eV": -8.2, "upper_mark_eV": -1.0}}, "states_at_the_fermi_level_per_eV_per_atom": 0.28, "mean_states_per_eV_per_atom_in_ranges_from_the_fermi_level": {"−1.5 to 0 eV": 0.32, "−0.3 to 0 eV": 0.27, "0 to 0.3 eV": 0.31, "0 to 1.5 eV": 0.33}, "shares_at_the_fermi_level_percent": {"Pt 5d": 38, "In 5p": 34, "In 5s": 8, "the rest": 19}, "states_at_the_fermi_level_per_eV_per_atom_of_its_element": {"Pt 5d": 0.21, "In 5s": 0.063, "In 5p": 0.25}}, "structure": {"cell": {"a": 4.832, "c": 11.798}, "sites": [["Mg", "2a", 0, 0, 0], ["Pt", "8g", 0, 0.5, 0.1246], ["In", "2b", 0, 0, 0.5], ["In", "4e", 0, 0, 0.2463]], "relaxed_in": "r²SCAN", "starting_structure": "a calculated one from the Alexandria database"}, "ground_state": {"method": "r²SCAN", "program": "our DFT code", "energy_above_hull_meV_per_atom": 90, "magnetic_order": "none"}, "notes_on_the_results": {"notes": ["Within 1.5 eV of the Fermi level the density of states, per eV and atom and averaged over about 0.1 eV, is highest (0.51) at the lower end of that range. Within 1.5 eV of the Fermi level it is lowest (0.25) at the upper end of that range."]}, "run_times": {"this_property": ["Our DFT code, r²SCAN single point with density of states (8 atoms, 8×8×8 k-mesh, 15×15×15 k-mesh for the density of states): 29 s on 16 vCPUs (Intel Xeon)."]}}